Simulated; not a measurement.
{"molecule": "SnFBr", "what": "The cross section and rate for the ionisation of bromofluorotin by electrons, with its polarisability, in the gas", "formula": "BrFSn", "about": "Each species is calculated as one molecule in vacuum, in its lowest form found. Molecules are chosen to fill series, and some have never been made.", "series": ["The ions of MFBr, in the gas", "The ions of SnBrX, in the gas", "The ions of SnFX, in the gas", "The ions of SnFₙBr, in the gas", "The ions of SnF₂₋ₙBrₙ, in the gas", "The ions of SnFBrₙ, in the gas"], "method": {"structure": "The lowest form found of the neutral, a singlet, from starts that the learned potential OrbMol-v2 proposed. It was relaxed in ωB97X-D3(BJ), in PySCF.", "cross_section": "The binary-encounter-Bethe (BEB) model of Kim and Rudd (Phys. Rev. A 50, 3954), a formula with no fitted constant, on the binding and kinetic energies of Hartree–Fock orbitals from PySCF 2.15.1. Those are in def2-TZVP. The level with the largest share (90%) of the orbital that ωB97X-D3(BJ)'s ion lacks is moved to ωB97M-V's vertical ionisation energy, as is any that lies above that, and the others keep Hartree–Fock's energies, which are often too deep. The rates depend strongly on those levels, so they're rougher than the peak. It's the total over all the ions that a collision gives, but leaves out excitation followed by autoionisation. Orbitals of like energies are listed together. Atoms beyond Ne have that basis uncontracted, and SBKJC core potentials, after Huo and Kim (Chem. Phys. Lett. 319, 576). Ionisation from those cores is left out.", "on_G₀W₀'s_levels": "The same sum, on ωB97X-D3(BJ)'s orbitals in that basis, with their binding energies from PySCF's G₀W₀ (density-fitted, by analytic continuation), and with no level moved. Each estimates a band of the photoelectron spectrum, without spin–orbit coupling, though beyond about 20 eV a real band often breaks up into satellites. Levels that DFT puts deeper than 40 eV only keep DFT's energies, and are marked so. A level's make-up is Löwdin's, in the free atoms' orbitals.", "dipole_and_polarisability": "ωB97M-V without its VV10 term, in PySCF, with all electrons in x2c-TZVPPall and diffuse functions. The polarisability is the electronic part alone, from the dipole in small static fields."}, "checks_against_measurements": ["On 13 measured peak cross sections of main-group molecules (etchants, CO2 and halides of Si, Ga, Ge and Sn), BEB on Hartree–Fock's levels is off by a mean of 1.54 Å² (20.6%), and it misses the limits that were set beforehand (20% in values, 50% in their differences, and 85% of those with the right sign). Its mean signed error is -9.8%, and its largest is 3.71 Å². Its differences between related molecules are 38% off, and 10 of the 11 that are clearly not zero have the right sign. On those 13, BEB on G₀W₀'s levels is off by 22.7%, and misses the limits too. On 7 more (alcohols, oxides of nitrogen and C2H2), which are too few to judge, the two are off by 12.5% and 20.6%, or 16.1% and 19.5% with a rough value for SiMe4.", "The rates, and the cross sections away from the peak, aren't checked.", "On 240 measured photoelectron bands up to 20 eV, of 50 small closed-shell molecules with no metal (matched in order), G₀W₀ is off by a mean of 0.24 eV (1.6%) and at most 1.0 eV, which passes the limit of 3% that was set beforehand. On 58 measured first bands of closed shells, many with heavy atoms, G₀W₀ is off by a mean of 0.15 eV (1.3%) and at most 0.5 eV, which passes the limit of 3% that was set beforehand. Radicals' aren't checked.", "On 16 measured polarisabilities (of hydrides, halides, three metallocenes and OsO4), ωB97M-V is off by a mean of 0.31 Å³ (3.6%), which passes the limit of 6% that was set beforehand, as do its trends. It had no case like this one, so this counts as unchecked."], "vertical_ionisation_energy_eV": {"ωB97M-V": 10.23, "PBE0-D3(BJ)": 10.14, "r²SCAN-D4": 10.1, "B2GP-PLYP-D3(BJ)": 10.26, "CCSD(T)": 10.31}, "Hartree–Fock_orbitals_[binding_eV,kinetic_eV,electrons]": [[10.3, 18.0, 2, "moved to the ionisation energy"], [11.4, 17.6, 4], [14.3, 31.2, 2], [16.3, 79.1, 4], [18.3, 55.0, 2], [27.7, 12.9, 2], [41.0, 104.1, 2], [713.9, 1013.5, 2]], "BEB_cross_section_Å²": {"12 eV": 0.444, "15 eV": 1.73, "20 eV": 3.79, "30 eV": 6.38, "50 eV": 8.2, "70 eV": 8.44, "100 eV": 8.04, "200 eV": 6.24, "500 eV": 3.62, "1000 eV": 2.18}, "its_peak": {"eV": 66, "Å²": 8.45}, "BEB_rate_coefficient_for_Maxwellian_electrons_m³_per_s": {"kT = 2 eV": {"value": 2.6e-16, "with_the_methods'_highest_and_lowest_ionisation_energies": [2.5e-16, 2.7e-16]}, "kT = 3 eV": {"value": 2.1e-15, "with_the_methods'_highest_and_lowest_ionisation_energies": [2.1e-15, 2.2e-15]}, "kT = 5 eV": {"value": 1.4e-14, "with_the_methods'_highest_and_lowest_ionisation_energies": [1.3e-14, 1.4e-14]}, "kT = 10 eV": {"value": 6.6e-14, "with_the_methods'_highest_and_lowest_ionisation_energies": [6.5e-14, 6.6e-14]}}, "on_G₀W₀'s_levels": {"G₀W₀_levels_[binding_eV,kinetic_eV,electrons,make-up]": [[10.3, 22.1, 2, "43% Br 4p, 28% Sn 5s"], [10.9, 20.5, 2, "89% Br 4p"], [11.0, 18.0, 2, "93% Br 4p"], [13.4, 51.0, 2, "52% F 2p, 26% Br 4p"], [14.0, 74.8, 4, "88% F 2p"], [16.6, 39.0, 2, "41% Sn 5s, 41% F 2p"], [23.8, 13.2, 2, "88% Br 4s"], [34.9, 104.7, 2, "91% F 2s"], [672.4, 1012.9, 2, "100% F 1s", "DFT's"]], "BEB_cross_section_Å²": {"12 eV": 0.568, "15 eV": 1.97, "20 eV": 4.24, "30 eV": 7.03, "50 eV": 8.99, "70 eV": 9.25, "100 eV": 8.82, "200 eV": 6.84, "500 eV": 3.96, "1000 eV": 2.39}, "its_peak": {"eV": 66, "Å²": 9.26}, "BEB_rate_coefficient_for_Maxwellian_electrons_m³_per_s": {"kT = 2 eV": 3e-16, "kT = 3 eV": 2.4e-15, "kT = 5 eV": 1.5e-14, "kT = 10 eV": 7.3e-14}, "agreement": "Its first level, at 10.28 eV, is within 1% of ωB97M-V's vertical ionisation energy without its spin–orbit shift. Its peak is 10% above that on Hartree–Fock's levels, and its rate at kT = 3 eV is 14% above theirs."}, "in_ωB97M-V": {"dipole_moment_D": 3.36, "mean_polarisability_Å³": 9.3}, "atoms_in_ωB97X-D3(BJ)_Å": "Sn 0.000 0.000 0.000; F -1.734 -0.832 0.232; Br 0.958 -1.732 -1.509", "run_times": ["ωB97X-D3(BJ) relaxations of a neutral species, with its vibrations, and its single points in four functionals and with spin–orbit coupling, and its ions at that structure, its Hartree–Fock orbitals and its dipole in small fields, in PySCF (3 atoms): 255 s on 4 vCPUs (AMD EPYC).", "ωB97X-D3(BJ) single points of a neutral and its cation, with the neutral's Hartree–Fock orbitals and G0W0 levels, in PySCF (3 atoms): 43 s on 4 vCPUs (Intel Xeon)."]}